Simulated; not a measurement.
{"formula": "Ge2TeSe", "space_group": "Pm", "property": "electronic permittivity and Born charges", "method": {"name": "HSE06 perturbation theory, with the ions held, on the structure from r²SCAN+rVV10", "program": "dft", "known_error": "In our tests of HSE06 on 19 crystals without moments, the electronic permittivity was typically 2% from the measured one, and at worst 35% too low."}, "notes": ["HSE06, or a U, can also open a gap in a crystal that is really a metal, and an insulator's response then doesn't apply to it.", "The structure's stability wasn't tested in HSE06.", "The remaining notes are on the crystal's structure and ground state.", "The ground state's two gaps alone don't show whether spin–orbit coupling has inverted the bands."], "caution": "Some of these results are doubtful; see the notes after them.", "structure": {"cell": {"a": 4.276, "b": 4.045, "c": 5.91, "beta": 94.32}, "sites": [["Ge", "1a", 0, 0, 0], ["Ge", "1b", 0.4645, 0.5, 0.4688], ["Te", "1a", 0.9223, 0, 0.5162], ["Se", "1b", 0.3965, 0.5, 0.03]], "relaxed_in": "r²SCAN+rVV10", "starting_structure": "an ordered model of a disordered alloy, made by putting other elements into a structure from the Materials Project or the Crystallography Open Database and relaxing it with the learned potential PET-OMat"}, "values": {"electronic_permittivity": null, "refractive_index": null, "principal_refractive_indices": null, "birefringence": null, "reflectance_below_the_gap": null, "electronic_polarisability_Å3_per_formula_unit": null, "electronic_permittivity_tensor": null, "born_charges_e": null}, "ground_state": {"method": "r²SCAN+rVV10", "program": "dft", "energy_above_hull_meV_per_atom": 58, "magnetic_order": "none"}, "notes_on_the_results": {"notes": ["The numbers that follow are only as calculated, and are too unsure to count as results. The response to a field didn't converge with the k-points of our usual mesh, nor with those of a finer one. In HSE06 the least direct gap is under 0.3 eV, which is too small for us to rely on the response to a field.", "Electronic permittivity ε∞, with the ions held: 27.04 along b, and from 23.17 to 26.75 in the plane of a and c, with a mean of 25.65. Well below the gap and above the vibrations, the mean gives a refractive index of 5.065, and the birefringence is 0.386.", "Born charges in e, as means over directions: Ge1 +4.25 (principal values +2.07, +4.14 and +6.55), Ge2 +4.67 (principal values +2.32, +5.84 and +5.86), Te −5.52 (principal values −6.41, −5.46 and −4.69), Se −3.40 (principal values −4.51, −3.68 and −2.02).", "The crystal has no gap in r²SCAN+rVV10, and a separate run found one of 0.20 eV in HSE06. Band gap in HSE06, with spin–orbit coupling: 0.10 eV, against 0.20 eV without it. With it the least direct gap is 0.11 eV.", "Where the gap without exact exchange is narrow or closed, as it is here, HSE06's electronic permittivity can be far off.", "The remaining notes are on the crystal's structure and ground state.", "The ground state's bands, in r²SCAN+rVV10, touch or overlap only slightly, and that functional can close a real gap."]}, "run_times": {"this_property": ["HSE06 single point (4 atoms, 80 k-points): 12 s on 16 vCPUs (AMD EPYC).", "HSE06 DFPT permittivity and Born charges with their ground state (4 atoms, 80 k-points): 4.7 min on 16 vCPUs (AMD EPYC).", "HSE06 DFPT permittivity and Born charges with their ground state (4 atoms, 350 k-points): 85 min on 32 vCPUs (AMD EPYC).", "Together these used 47 vCPU-hours."]}}